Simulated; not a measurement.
{"material": "amorphous SiO₂/largely crystalline HfO₂ with an oxide layer of 75% Nd and 25% Sm", "family": "dipole layers between amorphous silica and largely crystalline hafnia", "design": {"dopant": "Sm", "codopant": "Nd", "share": 75}, "added_cations_1e14_per_cm2": {"Nd": 5.44, "Sm": 1.81}, "method": "Learned potentials made this structure. NEP89 quenched the two films, and PET-MAD relaxed them, and then, with every mass set to 25 u, melted the middle of the stack at 5000 K, held it at 3200 K for 4.5 ps, cooled it to 1400 K in 9 ps and then to 100 K, and relaxed it. r²SCAN in our DFT code at 500 eV (PAW, Γ point, dipole correction) then relaxed it for up to 12 steps, towards 0.12 eV/Å. Atoms tagged 0 stayed where the potentials put them, and those tagged 2 moved as one body. The undoped stacks' and crystalline oxides' values were calculated beforehand in our DFT code, with the same PAW files. A threshold shift is the vacuum step of a blank, which is the same stack with a layer of HfO₂, less this stack's. The learned potential is poor for open 4f shells, so it melted La in place of Nd, and only the DFT relaxation tells the two apart. There Nd is trivalent, with its 4f electrons held in the core, so their levels are left out of the gap. The learned potential is poor for open 4f shells, so it melted Y in place of Sm, and only the DFT relaxation tells the two apart. There Sm is trivalent, with its 4f electrons held in the core, so their levels are left out of the gap.", "check_against_measurements": "This method missed its check: for six elements, differences between mean shifts were 0.32 V off, where 0.25 was allowed and predicting no change gives 0.44. That supports a large change's direction, and not its size. The other quantities are unchecked. No measured shift was compared for Nd. No measured shift was compared for Sm.", "limits": "There is no silicon channel, gate metal or fixed charge, and the layer was put at the interface by hand. The potentials have no explicit long-range electrostatics. PET-MAD's energies favour large dipoles more than r²SCAN's do, so it probably exaggerates differences between layers. The slab's free faces can set its gap. The melt's height is fixed by an assumed volume for each oxide, which the added thickness mostly repeats.", "note": "This is one small glass. Its step scatters from glass to glass by 0.6 to 1.2 V, depending on the layer, so only the mean of many is a prediction. A state's shares are as our DFT code divides it among the atoms, and another division would give other shares.", "caution": "Some of these results are doubtful; see the notes after them.", "zero_of_the_shifts": "The blank only adds HfO₂ to HfO₂, which should shift nothing, yet its vacuum step lies 0.26 ± 0.05 V from that of the stack with no layer, for an unknown cause. So the zero of these shifts is unsure by about that much, and those from the blank were mostly more negative than the measured ones.", "threshold_shift_of_all_cells_V": {"mean": -0.48, "standard_error": 0.07, "cells": 128, "mean_from_the_stack_with_no_layer": -0.215}, "r2SCAN": {"vacuum_step_hafnia_less_silica_eV": -1.457, "slab_gap_eV": 4.241, "highest_filled_state_shares": {"Si": 0.02, "O": 0.95, "Hf": 0.0, "Nd": 0.02, "Sm": 0.0}, "lowest_empty_state_shares": {"Si": 0.0, "O": 0.39, "Hf": 0.6, "Nd": 0.0, "Sm": 0.0}, "threshold_shift_V": -0.07, "largest_force_left_eV_per_angstrom": 0.718, "dopants": {"Nd": {"effective_coordination_number": 5.34, "oxygen_bond_angstrom": 2.388, "share_of_its_oxygens_on_Si": 0.62, "share_of_its_oxygens_on_Hf": 0.42}, "Sm": {"effective_coordination_number": 5.81, "oxygen_bond_angstrom": 2.415, "share_of_its_oxygens_on_Si": 0.5, "share_of_its_oxygens_on_Hf": 0.58}}, "Si_O_Si_bridges": 40, "oxygens_on_one_Si": 16, "O_O_bonds": 0}, "structure_from_the_learned_potentials": {"cell_angstrom": [10.5, 10.5, 29.0], "elements": "Si Si O O Si O Si O Si Si O O O O O O Si O O Si O O Si O O O O O Si O O O O Si O O Si Si O O Si O Si Si O O Si Si O O O O O O Si O O O O O O O Si O O Si O Si Si O O Si O O O Hf Hf O Hf Hf O Hf Hf O O O O O O Hf O O O O O O O O O Hf Hf O O O Hf Hf O O O Hf O O O O Hf O Hf O O Hf Hf O Hf Hf Hf Hf O O O O O Hf O Hf O O O O O Hf O O O Hf O Nd O O Nd O O O O Nd O Nd Nd O O O Sm Nd Sm O", "tags": "10101111000111100010000110110000000110011110001110101001110001100001000111221222111212212211122122212112111212222121112212112121112222112121112211111111111111111111", "positions_angstrom": [[0.402, 3.605, 11.975], [3.743, 7.962, 6.106], [6.469, 0.972, 12.668], [6.683, 7.696, 8.001], [9.825, 6.533, 11.83], [1.377, 8.04, 9.339], [8.966, 10.204, 16.377], [2.706, 5.638, 9.173], [7.82, 4.75, 7.159], [2.595, 2.684, 7.436], [5.491, 1.182, 6.272], [3.952, 0.386, 13.383], [6.684, 5.551, 13.103], [3.987, 5.386, 12.653], [6.457, 9.745, 9.974], [7.615, 5.301, 8.678], [2.109, 6.927, 8.416], [10.08, 1.79, 8.272], [6.236, 6.57, 10.478], [6.416, 6.373, 8.886], [4.412, 10.348, 8.234], [3.906, 3.559, 7.755], [4.159, 0.345, 6.698], [9.22, 0.454, 12.304], [6.072, 8.103, 12.589], [9.396, 4.462, 6.996], [4.455, 2.804, 12.557], [4.574, 0.819, 10.777], [6.806, 7.455, 6.389], [1.114, 6.364, 7.284], [6.284, 1.548, 8.769], [2.072, 2.208, 8.872], [2.573, 7.153, 5.254], [4.028, 4.717, 8.876], [5.128, 5.672, 8.223], [0.002, 3.063, 10.494], [10.258, 8.075, 9.482], [6.64, 1.864, 7.204], [7.368, 5.939, 6.134], [2.782, 6.845, 14.376], [3.602, 5.43, 14.252], [0.322, 7.16, 12.884], [0.095, 10.331, 11.674], [9.496, 8.738, 6.461], [3.752, 9.564, 5.806], [1.523, 3.654, 6.762], [4.87, 1.231, 12.35], [0.611, 1.928, 9.516], [4.305, 4.1, 10.344], [0.493, 5.216, 5.066], [9.919, 4.925, 12.156], [6.892, 3.44, 6.926], [1.156, 9.947, 12.816], [9.544, 8.254, 8.023], [1.056, 6.641, 5.692], [9.937, 6.657, 10.198], [9.827, 9.173, 10.643], [0.828, 0.664, 10.487], [3.296, 7.754, 7.67], [2.926, 1.389, 6.545], [8.011, 1.134, 6.806], [2.449, 9.098, 16.373], [3.645, 4.01, 11.824], [10.473, 7.84, 5.509], [5.292, 7.533, 5.774], [9.605, 1.288, 6.778], [10.063, 10.273, 6.396], [5.418, 0.334, 9.443], [0.107, 3.94, 6.058], [7.954, 8.522, 5.919], [10.096, 2.412, 5.67], [6.738, 6.696, 12.022], [3.109, 9.641, 19.36], [8.414, 2.102, 19.742], [1.791, 3.961, 22.117], [8.511, 0.46, 23.499], [7.034, 2.264, 18.099], [4.509, 7.466, 21.923], [3.264, 0.462, 23.508], [5.925, 2.212, 22.398], [5.294, 7.249, 17.964], [1.395, 9.086, 18.213], [1.646, 5.679, 18.587], [9.762, 3.964, 21.912], [0.382, 3.966, 18.255], [9.76, 0.463, 21.916], [4.56, 2.215, 23.875], [5.574, 9.13, 20.201], [4.51, 0.466, 21.92], [0.678, 5.712, 22.398], [3.147, 5.675, 20.044], [1.942, 6.022, 16.591], [8.129, 4.062, 18.197], [9.759, 7.463, 21.913], [1.79, 7.464, 22.118], [7.968, 7.237, 18.207], [9.808, 2.215, 23.873], [7.368, 9.213, 23.922], [7.367, 5.708, 23.927], [6.956, 5.618, 18.704], [5.925, 9.212, 22.4], [5.666, 0.652, 18.204], [8.336, 5.66, 20.17], [2.117, 2.212, 23.934], [9.431, 7.458, 19.798], [9.62, 0.448, 19.783], [0.272, 7.35, 18.318], [2.118, 9.213, 23.933], [8.414, 9.281, 19.795], [3.262, 7.462, 23.51], [7.04, 0.462, 22.107], [4.51, 3.97, 21.923], [1.79, 0.462, 22.12], [0.409, 9.149, 20.216], [0.677, 2.212, 22.402], [5.673, 2.304, 20.272], [1.63, 2.352, 18.453], [5.628, 5.762, 20.236], [9.809, 9.208, 23.873], [8.514, 7.458, 23.499], [9.504, 3.922, 19.798], [7.366, 2.21, 23.922], [4.482, 0.491, 19.832], [4.255, 7.469, 19.783], [0.676, 9.211, 22.401], [3.544, 7.392, 16.397], [7.04, 3.962, 22.108], [7.749, 9.184, 16.051], [6.765, 2.421, 16.101], [0.67, 0.541, 18.43], [7.036, 7.46, 22.115], [3.262, 3.962, 23.509], [9.809, 5.709, 23.87], [8.513, 3.959, 23.498], [2.338, 1.803, 16.612], [0.409, 2.284, 20.275], [4.56, 5.713, 23.884], [10.41, 9.486, 16.567], [2.117, 5.713, 23.929], [4.283, 3.909, 19.798], [2.968, 4.002, 18.152], [5.584, 3.93, 18.193], [4.562, 9.215, 23.879], [5.923, 5.71, 22.406], [3.172, 2.083, 19.74], [6.989, 6.934, 15.1], [4.835, 8.297, 15.136], [2.756, 4.12, 14.626], [1.279, 0.378, 15.044], [0.002, 2.78, 13.307], [9.328, 0.831, 15.24], [4.757, 5.545, 15.426], [8.44, 0.492, 17.761], [3.785, 8.637, 13.166], [2.021, 3.875, 11.844], [4.263, 3.156, 16.193], [8.18, 2.231, 13.936], [2.784, 7.464, 18.397], [8.319, 7.248, 12.039], [8.833, 5.802, 15.284], [7.577, 9.626, 11.697], [0.442, 5.697, 14.802], [6.861, 9.175, 18.22], [0.364, 5.664, 20.263]]}, "structure_after_r2SCAN": {"cell_angstrom": [10.5, 10.5, 29.0], "elements": "Si Si O O Si O Si O Si Si O O O O O O Si O O Si O O Si O O O O O Si O O O O Si O O Si Si O O Si O Si Si O O Si Si O O O O O O Si O O O O O O O Si O O Si O Si Si O O Si O O O Hf Hf O Hf Hf O Hf Hf O O O O O O Hf O O O O O O O O O Hf Hf O O O Hf Hf O O O Hf O O O O Hf O Hf O O Hf Hf O Hf Hf Hf Hf O O O O O Hf O Hf O O O O O Hf O O O Hf O Nd O O Nd O O O O Nd O Nd Nd O O O Sm Nd Sm O", "tags": "10101111000111100010000110110000000110011110001110101001110001100001000111221222111212212211122122212112111212222121112212112121112222112121112211111111111111111111", "positions_angstrom": [[0.338, 3.538, 11.86], [3.743, 7.962, 6.106], [6.429, 1.493, 12.471], [6.683, 7.696, 8.001], [9.57, 6.371, 11.726], [1.322, 7.937, 9.384], [8.083, 10.617, 15.524], [2.707, 5.633, 9.161], [7.82, 4.75, 7.159], [2.595, 2.684, 7.436], [5.491, 1.182, 6.272], [4.045, 0.644, 13.351], [6.464, 5.281, 12.779], [3.801, 5.66, 12.354], [6.233, 9.846, 10.32], [7.615, 5.301, 8.678], [2.109, 6.927, 8.416], [10.08, 1.79, 8.272], [6.087, 6.65, 10.412], [6.416, 6.373, 8.886], [4.412, 10.348, 8.234], [3.906, 3.559, 7.755], [4.159, 0.345, 6.698], [9.613, 0.335, 12.296], [5.8, 7.892, 12.7], [9.396, 4.462, 6.996], [4.227, 3.05, 12.613], [4.418, 1.114, 10.705], [6.806, 7.455, 6.389], [1.114, 6.364, 7.284], [6.284, 1.548, 8.769], [2.072, 2.208, 8.872], [2.573, 7.153, 5.254], [4.028, 4.717, 8.876], [5.128, 5.672, 8.223], [-0.03, 2.684, 10.572], [10.195, 7.955, 9.471], [6.64, 1.864, 7.204], [7.368, 5.939, 6.134], [2.672, 7.152, 14.09], [3.524, 5.768, 13.973], [0.059, 6.915, 12.85], [0.263, 10.075, 11.453], [9.496, 8.738, 6.461], [3.752, 9.564, 5.806], [1.523, 3.654, 6.762], [4.804, 1.542, 12.256], [0.652, 1.746, 9.469], [4.327, 4.08, 10.311], [0.493, 5.216, 5.066], [9.678, 4.727, 11.914], [6.892, 3.44, 6.926], [1.438, 9.739, 12.499], [9.544, 8.254, 8.023], [1.056, 6.641, 5.692], [9.769, 6.542, 10.114], [9.79, 8.997, 10.649], [0.909, 0.344, 10.176], [3.296, 7.754, 7.67], [2.926, 1.389, 6.545], [8.011, 1.134, 6.806], [1.505, 9.373, 15.748], [3.503, 4.199, 11.703], [10.473, 7.84, 5.509], [5.292, 7.533, 5.774], [9.605, 1.288, 6.778], [10.063, 10.273, 6.396], [5.343, 0.421, 9.51], [0.107, 3.94, 6.058], [7.954, 8.522, 5.919], [10.096, 2.412, 5.67], [6.513, 6.623, 11.941], [1.772, 10.663, 18.205], [7.41, 2.283, 19.051], [0.739, 4.154, 21.434], [7.459, 0.653, 22.816], [6.056, 2.462, 17.519], [3.457, 7.658, 21.24], [2.212, 0.655, 22.825], [4.873, 2.404, 21.715], [4.269, 7.283, 17.449], [0.291, 9.452, 17.448], [0.697, 5.909, 17.981], [8.71, 4.157, 21.23], [-0.5, 4.156, 17.616], [8.708, 0.656, 21.233], [3.508, 2.408, 23.192], [4.276, 9.373, 19.42], [3.458, 0.658, 21.238], [-0.374, 5.905, 21.715], [2.128, 5.824, 19.418], [1.266, 6.353, 16.119], [7.174, 4.259, 17.52], [8.707, 7.656, 21.23], [0.738, 7.657, 21.435], [6.934, 7.333, 17.1], [8.756, 2.407, 23.19], [6.316, 9.406, 23.239], [6.315, 5.901, 23.244], [5.919, 5.797, 17.938], [4.873, 9.405, 21.717], [4.515, 1.019, 17.39], [7.316, 5.96, 19.366], [1.065, 2.405, 23.251], [8.426, 7.686, 19.051], [8.499, 0.576, 19.112], [-0.721, 7.55, 17.601], [1.066, 9.406, 23.25], [7.335, 9.395, 18.957], [2.21, 7.655, 22.827], [5.988, 0.655, 21.424], [3.458, 4.162, 21.24], [0.738, 0.655, 21.437], [-0.641, 9.372, 19.518], [-0.375, 2.404, 21.719], [4.712, 2.477, 19.564], [0.716, 2.448, 17.895], [4.662, 5.871, 19.587], [8.757, 9.401, 23.19], [7.462, 7.651, 22.816], [8.562, 4.14, 19.085], [6.314, 2.402, 23.238], [3.407, 0.774, 19.1], [3.322, 7.485, 19.21], [-0.376, 9.404, 21.718], [2.69, 7.864, 16.03], [5.988, 4.155, 21.425], [7.112, 9.546, 14.718], [5.865, 2.757, 15.522], [-0.655, 0.849, 17.684], [5.984, 7.653, 21.432], [2.21, 4.155, 22.826], [8.757, 5.902, 23.187], [7.461, 4.152, 22.814], [1.454, 1.966, 16.054], [-0.627, 2.496, 19.624], [3.508, 5.906, 23.202], [9.462, 9.777, 15.799], [1.065, 5.906, 23.246], [3.294, 4.1, 19.123], [2.023, 4.151, 17.507], [4.633, 4.09, 17.54], [3.51, 9.407, 23.196], [4.871, 5.902, 21.723], [2.142, 2.443, 19.349], [6.872, 6.919, 14.777], [4.314, 8.827, 15.243], [2.513, 4.555, 14.316], [0.394, 0.701, 14.418], [0.188, 2.937, 13.349], [8.582, 1.382, 14.64], [4.801, 5.743, 14.968], [7.26, 0.619, 16.898], [3.628, 8.988, 12.991], [1.888, 4.028, 11.583], [3.476, 3.073, 15.667], [7.362, 3.312, 13.963], [1.772, 7.975, 18.062], [8.112, 7.108, 12.062], [8.396, 5.181, 14.757], [7.475, 9.949, 12.184], [0.168, 5.274, 14.442], [5.641, 9.418, 17.056], [-0.659, 5.872, 19.592]]}, "notes_on_the_results": {"known_limit": "Where our DFT code holds a lanthanide's 4f shell in the core, it uses pslibrary's PAW files with an added f projector. That projector was set by agreement with VASP, so a repeat in VASP isn't wholly independent. "}, "run_times": ["melt and quench of 2 cells with the learned potential PET-MAD, 64 runs (164 atoms): 2,916 to 4,838 s each on 4 vCPUs (AMD EPYC, Intel Xeon).", "r²SCAN relaxation in our DFT code, 128 runs (164 atoms): 154 to 1,115 s each on 16 vCPUs (AMD EPYC, Intel Xeon).", "HSE06 single point in our DFT code, 4 runs (164 atoms): 474 to 1,267 s each on 16 vCPUs (AMD EPYC, Intel Xeon)."]}